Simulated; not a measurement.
{"formula": "Sr5V3O12Cl", "space_group": "P6_3/m", "property": "electronic permittivity and Born charges", "method": {"name": "HSE06 perturbation theory, with the ions held, on the structure from r²SCAN", "program": "dft", "known_error": "In our tests of HSE06 on 19 crystals without moments, the electronic permittivity was typically 2% from the measured one, and at worst 35% too low."}, "notes": ["The indices and the reflectance, at normal incidence, hold well below the gap and above the vibrations, and the polarisability is by Clausius and Mossotti's relation. A single permittivity is a mean over directions, and the single index and the reflectance follow from the mean electronic permittivity. The principal indices are listed lowest first, and the birefringence is their spread.", "Tensors have x along a and y in the plane of a and b, and a Born tensor is that of the atom at its site's listed position, with a row for each direction of the field. An element's sites are numbered in the structure's order.", "The structure's stability wasn't tested in HSE06.", "The remaining notes are on the crystal's structure and ground state.", "In our tests on thirteen oxides of pentavalent V, the gap in r²SCAN was from 13% narrower than the measured one to 30% wider, and more often wider."], "values": {"electronic_permittivity": 3.23, "refractive_index": 1.8, "principal_refractive_indices": [1.79, 1.802, 1.802], "birefringence": 0.012, "reflectance_below_the_gap": 0.081, "electronic_polarisability_Å3_per_formula_unit": 33.6, "electronic_permittivity_tensor": [[3.25, 0, 0], [0, 3.25, 0], [0, 0, 3.2]], "born_charges_e": [{"site": "Sr1", "mean": 2.6, "tensor": [[2.58, 0.2, 0], [-0.2, 2.58, 0], [0, 0, 2.63]]}, {"site": "Sr2", "mean": 2.67, "tensor": [[2.6, -0.16, 0], [0.03, 2.62, 0], [0, 0, 2.78]]}, {"site": "V", "mean": 3.48, "tensor": [[3.72, 0.3, 0], [0.42, 3.43, 0], [0, 0, 3.31]]}, {"site": "O1", "mean": -1.84, "tensor": [[-2.71, 0.82, 0], [0.82, -1.77, 0], [0, 0, -1.03]]}, {"site": "O2", "mean": -2.0, "tensor": [[-3.32, 0.9, 0], [0.88, -1.41, 0], [0, 0, -1.26]]}, {"site": "O3", "mean": -1.81, "tensor": [[-1.09, -0.03, -0.13], [-0.06, -1.8, 0.89], [-0.13, 0.93, -2.54]]}, {"site": "Cl", "mean": -1.3, "tensor": [[-1.23, -0.08, 0], [0.08, -1.23, 0], [0, 0, -1.43]]}]}, "structure": {"cell": {"a": 10.236, "c": 7.278}, "sites": [["Sr", "4f", "1/3", "2/3", -0.0024], ["Sr", "6h", 0.2516, -0.0007, 0.25], ["V", "6h", 0.0337, 0.6267, 0.25], ["O", "6h", 0.1298, 0.5287, 0.25], ["O", "6h", 0.4884, 0.3301, 0.25], ["O", "12i", 0.0956, 0.7424, 0.0637], ["Cl", "2b", 0, 0, 0]], "relaxed_in": "r²SCAN", "starting_structure": "a measured one from the Crystallography Open Database"}, "ground_state": {"method": "r²SCAN", "program": "dft", "energy_above_hull_meV_per_atom": 0, "magnetic_order": "none"}, "run_times": {"this_property": ["HSE06 single point (42 atoms, 2×2×2 k-mesh): 30 s on 16 vCPUs (Intel Xeon).", "HSE06 DFPT permittivity and Born charges with their ground state (42 atoms, 2×2×2 k-mesh, further k-points of its own for the field's response): 3.4 min on 32 vCPUs (Intel Xeon).", "Together these used 1.9 vCPU-hours."]}}